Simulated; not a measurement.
{"title": "On GaN(0001), with three F for every four top Ga atoms, one Ga atom takes 1 I in exchange for the surface's halide", "sort": "ligand exchange", "process": "A model of a step in thermal atomic layer etching. Materials and reagents are varied systematically, so this pair needn't be a known or workable etch.", "surface": "GaN(0001), with three F for every four top Ga atoms. The reacting atom is one of the top Ga atoms, chosen for its bonds to F. It starts with 3 N and 3 F as neighbours, of which no F is terminal.", "notation": "Each energy is that of its equation's right side less the left, so it's negative where energy is released. What isn't in square brackets is a gas.", "series": [{"series": "On fluorides and fluorinated surfaces, a metal atom takes 1 I in exchange for the surface's halide", "what_changes": "the surface", "here": "GaN(0001), with three F for every four top Ga atoms"}, {"series": "On GaN(0001), with three F for every four top Ga atoms, one Ga atom takes 1 of an anionic ligand in exchange for the surface's halide", "what_changes": "the ligand", "here": "I"}, {"series": "On GaN(0001), with three F for every four top Ga atoms, one Ga atom takes one I after another", "what_changes": "their number", "here": 1}], "method": {"slab": "The slab was cut from the bulk crystal, with 4 bilayers, and H on three in four of the back's N atoms, which fills its bands. The lowest 2 bilayers and those H are held. A search with a learned potential then led to a lower form of its top, which DFT confirmed and relaxed. For this record DFT relaxed all but the 76 held atoms of the slab's 152 (Ga₆₄N₆₄H₁₂F₁₂), in a periodic cell of 12.71 by 12.71 Å at 120° (1.40 nm²) that is 30 Å high.", "dft": "Plane-wave PAW DFT in our DFT code, with a cutoff of 570 eV (around which the plane waves fade out), the Γ point alone, Gaussian smearing of 0.02 eV and a dipole correction. Each gas is one molecule in a box, at the same cutoff. Structures were converged on r²SCAN+rVV10's own forces, to 0.03 eV/Å unless a doubt says otherwise, by our optimiser, in which a learned potential only chooses the next point. Each energy is then a single point with a search for lower electronic states, magnetic ones included. The values in HSE06-D3(BJ), rev-vdW-DF2, RPBE and ωB97M-V are such single points on r²SCAN+rVV10's structures, and not those methods' own minima or saddles. RPBE has no dispersion term, so can put a state that dispersion binds, as it does a large adsorbed molecule, far too high. The values on a finer k-mesh are single points on the same structures.", "search": "Each changed surface was searched with the potential PET-MAD-S 1.6, learned from r²SCAN without spin, with D3(BJ) added, in 144 relaxations from random starts, short hot dynamics, ligands placed anew and hops of anions. Only forms in which every ligand is whole and bonded to the reacting atom, and no other metal atom has moved by over 1.6 Å, were counted. Molecules' shapes and spins were searched with the learned potential OrbMol-v2. DFT relaxed the lowest one or few of each, and its own lowest is given. A lower form may exist."}, "known_errors": ["This sort missed our check against the temperatures at which chlorosilanes and TiCl₄ begin to etch fluoride powders, which tests only an order. Over 17 cases, the energy of an atom's whole removal from one flat face in r²SCAN+rVV10 put 28 of 38 like pairs (74%) in the measured order, where the mark was 75% and chance gives 50%. Those cases rest on seven slabs, and no other ligand or sort of surface was tested.", "A search with twice the effort and another seed led DFT to a form of one of the changed surfaces over 0.1 eV lower in 11 of 46 repeated cases (by up to 1.33 eV). Those repeats were made without any deeper search. On halides, slabs with 1.5 to 2.1 times the atoms changed 12 cases' energies by 0.076 eV on average (2.1% of their mean size), and by at most 0.22. VASP, on the same structures and where it found the same total moments, changed 26 cases' energies by 0.035 eV on average (1.3% of their mean size), and by at most 0.18. A finer k-mesh changed 24 cases' energies by 0.007 eV on average (0.2% of their mean size), and by at most 0.08.", "With two or more ligands on the atom, one search alone can miss a far lower form. ", "Molecules and crystals passed our check of the changes between like cases, against measured or tabulated enthalpies, which include the vibrations that these energies lack. r²SCAN+rVV10's mean errors, with their shares of the enthalpies' mean size, were 0.17 eV (5%) for 19 sublimations of halides, 0.10 eV (9%) for 13 gaseous dimers and adducts, 0.31 eV (33%) for 9 gas reactions that each exchange two to four F for Cl (half of it from InF₃ alone) and 0.33 eV (35%) for 4 reactions that form gaseous acetylacetonates. In the first two groups its values mostly lie above the enthalpies. On r²SCAN+rVV10's structures the four shares were 4, 8, 50 and 52% in HSE06-D3(BJ); 11, 10, 39 and 46% in rev-vdW-DF2; 43, 42, 41 and 53% in RPBE; 4, 5, 35 and 24% in ωB97M-V.", "Energies are electronic ones, extrapolated to no smearing, with no zero-point, thermal or entropy terms and no spin–orbit coupling. They hold for this slab and coverage, and the slab's size wasn't varied for this case.", "These are differences between minima. No barrier was calculated, nor any decomposition of the ligands, and each gas is the one written molecule, though some would condense or form larger ones."], "doubts": ["The slab is undoped, so the field of the crystal's spontaneous polarisation isn't screened by carriers."], "values": [{"quantity": "energy to take up the last ligand from its acid", "definition": "[the starting surface] + HI → [the surface with 1 I on its Ga atom and 1 F fewer] + HF", "eV": {"r²SCAN+rVV10": -0.87, "HSE06-D3(BJ)": -1.22, "rev-vdW-DF2": -0.88, "RPBE": -0.63, "ωB97M-V": -0.86, "r²SCAN+rVV10 on a finer k-mesh": -0.88}, "agreement": "The 4 methods with dispersion agree on the sign, and span 0.36 eV, or 41% of r²SCAN+rVV10's value. RPBE, without dispersion, has the same sign as r²SCAN+rVV10."}, {"quantity": "energy to take up the last ligand from another reagent", "definition": "[the starting surface] + SiI₄ → [the surface with 1 I on its Ga atom and 1 F fewer] + SiFI₃", "eV": {"r²SCAN+rVV10": -1.44, "HSE06-D3(BJ)": -1.6, "rev-vdW-DF2": -1.38, "RPBE": -1.11, "ωB97M-V": -1.43, "r²SCAN+rVV10 on a finer k-mesh": -1.45}, "agreement": "The 4 methods with dispersion agree on the sign, and span 0.22 eV, or 15% of r²SCAN+rVV10's value. RPBE, without dispersion, has the same sign as r²SCAN+rVV10."}], "notes": ["With 1 I, 7 of the surface's own F have gone to new sites, and that state's energy includes this, on which the methods can differ much."], "states": {"about": "All of these are r²SCAN+rVV10's, unless a key names another method. An atom's number is its place in the cell, and a bonded neighbour is any atom within about 1.3 times the sum of the covalent radii. A slab's gap and edges are those of the whole thin slab at its k-points, surface states and underside included, so they aren't the material's own. The dipole is the whole cell's, and is positive where its positive end is on top. Numbers differ from state to state. Positions are those of the reacting atom, its ligands and their bonded neighbours, or of the atoms around a vacancy, with the vacuum along +z.", "each": [{"state": "the starting surface", "formula": "Ga₆₄N₆₄H₁₂F₁₂", "bonded_neighbours_Å": {"Ga127": "N107 1.98, N111 1.98, N100 1.99, F144 2.08, F147 2.12, F151 2.23"}, "bonds_that_tie_it_to_the_surface_Å": {"Ga127": [1.98, 1.98, 1.99, 2.08, 2.12, 2.23]}, "bader_charges_e": {"Ga127": 1.9}, "gap_eV": {"r²SCAN+rVV10": 2.46, "HSE06-D3(BJ)": 3.31}, "band_edges_from_the_vacuum_eV": {"r²SCAN+rVV10": {"highest_filled": -8.17, "lowest_empty": -5.71}, "HSE06-D3(BJ)": {"highest_filled": -8.77, "lowest_empty": -5.46}}, "dipole_e_Å": -3.0, "positions_Å": "N100 4.76 9.99 14.63; N107 3.06 7.34 14.71; N111 1.66 10.11 14.63; Ga127 3.17 9.15 15.49; F144 3.44 10.85 16.66; F147 4.53 8.06 16.69; F151 1.40 8.51 16.68"}, {"state": "the surface with 1 I on its Ga atom and 1 F fewer", "formula": "Ga₆₄N₆₄H₁₂IF₁₁", "other_starts_relaxed_by_dft_lie_higher_by_eV": [0.02, 0.02, 0.02], "bonded_neighbours_Å": {"Ga127": "N111 1.94, N100 1.95, N107 1.98, I152 2.75"}, "bonds_that_tie_it_to_the_surface_Å": {"Ga127": [1.94, 1.95, 1.98]}, "ligands'_bonds_to_metal_atoms_Å": ["I: I152–Ga120 2.80, I152–Ga121 3.08, I152–Ga127 2.75"], "rise_from_its_starting_place_Å": -0.07, "bader_charges_e": {"Ga127": 1.6, "I152": -0.32}, "gap_eV": {"r²SCAN+rVV10": 2.5, "HSE06-D3(BJ)": 3.34}, "band_edges_from_the_vacuum_eV": {"r²SCAN+rVV10": {"highest_filled": -8.01, "lowest_empty": -5.52}, "HSE06-D3(BJ)": {"highest_filled": -8.63, "lowest_empty": -5.29}}, "dipole_e_Å": -2.87, "positions_Å": "N100 4.78 10.11 14.71; N107 3.20 7.32 14.99; N111 1.61 10.17 14.73; Ga120 4.72 11.97 15.39; Ga121 1.49 12.02 15.47; Ga127 3.17 9.25 15.42; I152 3.40 10.90 17.61"}, {"state": "HI", "formula": "HI", "bonded_neighbours_Å": {"H1": "I2 1.61"}, "bader_charges_e": {"H1": -0.06, "I2": 0.06}}, {"state": "HF", "formula": "HF", "bonded_neighbours_Å": {"H1": "F2 0.92"}, "bader_charges_e": {"H1": 0.72, "F2": -0.72}}, {"state": "SiI₄", "formula": "SiI₄", "bonded_neighbours_Å": {"Si1": "I5 2.44, I3 2.44, I2 2.44, I4 2.44"}, "bader_charges_e": {"Si1": 2.04, "I5": -0.51}}, {"state": "SiFI₃", "formula": "SiI₃F", "bonded_neighbours_Å": {"Si1": "F2 1.58, I5 2.42, I3 2.42, I4 2.42"}, "bader_charges_e": {"Si1": 2.5, "F2": -0.87, "I5": -0.54}}]}, "run_times": ["r²SCAN+rVV10 relaxation in our DFT code, with the learned potential PET-MAD choosing the steps, 5 runs (152 atoms): 86 to 171 s each on 16 vCPUs (Intel Xeon).", "r²SCAN+rVV10 single point in our DFT code, with a search for lower electronic states, 7 runs (152 atoms): 97 to 491 s each on 16 vCPUs (AMD EPYC, AMD EPYC 9755, Intel Xeon).", "search for low forms with the learned potential PET-MAD and D3(BJ), 2 runs (152 atoms): 1,522 to 3,338 s each on 16 vCPUs (AMD EPYC, Intel Xeon).", "rev-vdW-DF2 single point in our DFT code, with a search for lower electronic states, 2 runs (152 atoms): 170 to 172 s each on 16 vCPUs (Intel Xeon).", "RPBE single point in our DFT code, with a search for lower electronic states, 2 runs (152 atoms): 125 to 164 s each on 16 vCPUs (Intel Xeon).", "HSE06-D3(BJ) single point in our DFT code, with a search for lower electronic states (152 atoms): 371 s on 16 vCPUs (AMD EPYC).", "ωB97M-V single point in our DFT code, with a search for lower electronic states (152 atoms): 1,435 s on 16 vCPUs (Intel Xeon).", "HSE06-D3(BJ) single point in our DFT code, with a search for lower electronic states (152 atoms): 21 s on one H100.", "ωB97M-V single point in our DFT code, with a search for lower electronic states (152 atoms): 43 s on one H100.", "search for a molecule's low forms with the learned potential OrbMol-v2, 4 runs (2 to 5 atoms): 9 to 16 s each on 8 vCPUs (AMD EPYC).", "r²SCAN+rVV10 relaxation of a molecule in our DFT code, with the learned potential OrbMol-v2 choosing the steps, 4 runs (2 to 5 atoms): 12 to 18 s each on 16 vCPUs (AMD EPYC).", "r²SCAN+rVV10 single point of a molecule in our DFT code, with a search for lower electronic states, 8 runs (2 to 5 atoms): 27 to 80 s each on 8 vCPUs (AMD EPYC, AMD EPYC 9755).", "rev-vdW-DF2 single point of a molecule in our DFT code, with a search for lower electronic states, 4 runs (2 to 5 atoms): 18 to 25 s each on 8 vCPUs (AMD EPYC).", "RPBE single point of a molecule in our DFT code, with a search for lower electronic states, 4 runs (2 to 5 atoms): 9 to 13 s each on 8 vCPUs (AMD EPYC).", "HSE06-D3(BJ) single point of a molecule in our DFT code, with a search for lower electronic states, 2 runs (2 atoms): 19 to 23 s each on 8 vCPUs (AMD EPYC).", "ωB97M-V single point of a molecule in our DFT code, with a search for lower electronic states, 2 runs (2 atoms): 66 to 90 s each on 8 vCPUs (AMD EPYC).", "HSE06-D3(BJ) single point of a molecule in our DFT code, with a search for lower electronic states, 2 runs (5 atoms): 11 to 17 s each on one H200.", "ωB97M-V single point of a molecule in our DFT code, with a search for lower electronic states, 2 runs (5 atoms): 18 to 20 s each on one H200."]}